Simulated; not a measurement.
{"formula": "FeAl", "space_group": "P4/mmm", "property": "optical response and colour of a metal", "method": {"name": "r²SCAN", "program": "dft", "known_error": "In our tests on 21 metals, its reflectance near 633 nm missed the measured one by 4 percentage points in the median, but by 19 to 28 in copper, TiN and AuAl₂, and in an earlier test by 38 in VN."}, "notes": ["The spectrum is that of independent particles, without local fields or spin–orbit coupling. The free electrons' damping isn't calculated, but taken as 0.1 eV. The transitions between bands are smeared by 0.1 eV, and their lifetimes, which would smooth peaks and dips, are left out.", "A reflectance is a flat surface's at normal incidence, and the colour is that of its mirror reflection in daylight. They and ε are means over polarisations. The film is free-standing and has that mean ε, and the sunlight is AM1.5G. The sphere is far smaller than the wavelength, and a value for a range is a mean over photon energy.", "These are the figures of the magnetic order that is given, and can change much with that order. The plasma energy and colour can be far off if the moments are false.", "The lowest plasmon is taken as the first energy at which ε₁ rises through zero with an ε₂ under 2, or under 5 if that zero is sharp. The strongest peak of energy loss can lie far higher. Over 8 eV ε₁ often grazes zero, so the plasmon can be many eV wide, and another zero could have counted. Its energy hasn't been tested against measurement.", "The remaining notes are on the crystal's structure and ground state.", "A real form can lie above another if it is made at high pressure or temperature. DFT can also misrank two forms, as r²SCAN puts rutile above anatase, and hcp Co above bcc.", "r²SCAN puts the magnetic metals Cr, Fe and Co too low in energy beside many of their compounds, so one that has been made can seem unstable, most of all where that element is among its competing phases.", "r²SCAN can give a metal moments that are too large, or that the real one lacks, and can choose the wrong order."], "structure": {"cell": {"a": 3.052, "c": 2.711}, "sites": [["Fe", "1a", 0, 0, 0], ["Al", "1d", 0.5, 0.5, 0.5]], "relaxed_in": "r²SCAN", "starting_structure": "a measured one from the Crystallography Open Database"}, "values": {"unscreened_plasma_energy_of_free_electrons_eV": 4.71, "least_unscreened_plasma_energy_over_polarisations_eV": 4.58, "polarisation_of_plasmon_and_onset": "none, as they are those of the mean ε", "lowest_plasmon_eV": 19.16, "interband_onset_eV": null, "reflectance_percent": {"450 nm": 44, "550 nm": 46, "633 nm": 47, "650 nm": 47}, "permittivity_at_633_nm": {"ε1": 2.7, "ε2": 14}, "interband_ε2": {"0.5 eV": 37, "0.75 eV": 25, "1 eV": 25, "1.25 eV": 28, "1.5 eV": 18, "2 eV": 14, "3 eV": 11, "5 eV": 9.0}, "colour_CIELAB": {"L*": 74, "a*": -2, "b*": 2, "C*": 2}, "sunlight_absorbed_by_an_opaque_piece_percent": 46, "daylight_through_a_10_nm_film_percent": 30, "width_of_hyperbolic_range_eV": 0.0, "absorption_of_a_small_sphere_in_water_um2_per_um3": {"400 to 700 nm": 17, "700 to 1350 nm": 6.8}, "mean_interband_ε2_from_800_to_2500_nm": 25}, "ground_state": {"method": "r²SCAN", "program": "dft", "energy_above_hull_meV_per_atom": 45, "magnetic_order": "antiferromagnetic"}, "notes_on_the_results": {"notes": ["The free electrons' plasma energy is 4.71 eV (4.6 across c and 5.0 along c). The mean ε₁ first rises through zero at 1.78 eV, but with an ε₂ of 14 that is too damped to count as a plasmon. The lowest zero that is sharp, or has little loss, is the plasmon at 19.16 eV.", "Up to 8 eV, the mean ε₂ of the transitions between bands has a local peak of 11 at 5.9 eV. It is already over 1 at 0.3 eV, the lowest energy that is looked at, so no onset is given. A clear window, in which it stays under 1 just above the plasmon, is looked for only where the plasmon lies under 5 eV.", "At 633 nm, by axis, ε is 5.5 + 15i across c and −2.9 + 13i along c. Depending on the polarisation, it reflects 44% across c and 52% along c, a contrast of 8 points.", "The absorption of a small sphere of it in water has no strong, clear peak between 0.5 and 5 eV, but rises to 45 μm² per μm³ by 5 eV. The sphere's plasmon needs ε₁ near −3.5 and a small ε₂.", "From 2.46 eV to 3.57 eV, ε₁ is negative for one polarisation and positive for another, and that is the widest of several such stretches. But to count as hyperbolic it has to be larger in size than ε₂ in both, and no such range is 0.05 eV wide. Within that stretch it comes nearest at 2.73 eV, where ε is 1.6 + 12i across c and −1.6 + 12i along c.", "The remaining notes are on the crystal's structure and ground state.", "The crystal's relaxation began in space group Pm-3m with 2 atoms in the primitive cell, and didn't keep that symmetry.", "Another structure of this formula, one built by analogy with a form of FeGa, in space group R-3m, lies 34 meV per atom below the crystal."]}, "run_times": {"this_property": ["r²SCAN single point with independent-particle optics (4 atoms, 4,056 k-points, 27 empty bands, spin-polarised): 14 min on 4 vCPUs (Intel Xeon)."]}}